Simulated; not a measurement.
{"formula": "Mg4CdS5", "space_group": "P3m1", "property": "lattice thermal conductivity", "of": {"temperature_K": 600}, "method": {"name": "the phonons' Boltzmann equation with three-phonon, four-phonon and isotope scattering, and wave-like tunnelling between branches, on forces from r²SCAN", "program": "The DFT code, phono3py 4.13 and FourPhonon 1.3, with our own scripts for the force constants", "known_error": "In our tests near 300 K, some in PBEsol, crystals that were too anharmonic for this method or had imaginary modes came out at 0.3 to 4 times the measured value."}, "notes": ["Mg and Cd are ordered here on sites with like surroundings, over which a real sample may mix them at random. The conductivity is the ordered model's. Scattering by disorder is left out, so the disordered alloy's may be several times lower, above all where it mixes unlike masses.", "This cell is nearly made up of copies of a smaller one, whose branches it folds together, so tunnelling's share isn't settled. In our test, on structures that a learned potential relaxed and with its forces, practically pure MgO, Si and AlN in cells of 16 to 64 atoms got 11 to 25% less conductivity than in their own cells, and up to 22% of it counted as tunnelling, against under 1%.", "An element's sites are numbered in the order in which the structure lists them.", "Wavevectors q are in the reciprocal axes of the conventional cell.", "The remaining notes are on the crystal's structure and ground state.", "The gap in r²SCAN is typically 20 to 30% too narrow, by our tests."], "caution": "Some of these results are doubtful; see the notes after them.", "values": {"conductivity_W_per_m_K": null}, "structure": {"cell": {"a": 4.055, "c": 32.621}, "sites": [["Mg", "1a", 0, 0, 0], ["Mg", "1a", 0, 0, 0.1967], ["Mg", "1a", 0, 0, 0.3936], ["Mg", "1a", 0, 0, 0.5905], ["Mg", "1a", 0, 0, 0.7954], ["Mg", "1b", "1/3", "2/3", 0.0983], ["Mg", "1b", "1/3", "2/3", 0.2952], ["Mg", "1b", "1/3", "2/3", 0.4921], ["Cd", "1b", "1/3", "2/3", 0.6916], ["Cd", "1b", "1/3", "2/3", 0.8963], ["S", "1a", 0, 0, 0.1215], ["S", "1a", 0, 0, 0.3184], ["S", "1a", 0, 0, 0.5153], ["S", "1a", 0, 0, 0.72], ["S", "1a", 0, 0, 0.9246], ["S", "1b", "1/3", "2/3", 0.023], ["S", "1b", "1/3", "2/3", 0.2199], ["S", "1b", "1/3", "2/3", 0.4168], ["S", "1b", "1/3", "2/3", 0.6134], ["S", "1b", "1/3", "2/3", 0.8181]], "relaxed_in": "r²SCAN", "starting_structure": "a calculated one from the Alexandria database"}, "ground_state": {"method": "r²SCAN", "program": "dft", "energy_above_hull_meV_per_atom": 21, "magnetic_order": "none"}, "notes_on_the_results": {"notes": ["The conductivity isn't settled, since in displacements as large as thermal motion's at 600 K the cubic forces are 30.3% of the harmonic ones, and we trust force constants of the lattice at rest only up to 30%. Its phonons' widths are on average 2.4% of their frequencies. The fitted force constants give no imaginary phonon.", "The solution itself came to 5.79 W/(m K), as a mean over directions. That and the figures below may be far off, and count as no values. In our tests, crystals that were too anharmonic mostly came out at 0.4 to 0.9 times their measured conductivities, but CuI at 4 times. The force constants were fitted to the forces in 70 randomly displaced supercells, with Born charges found by perturbation theory with r²SCAN.", "By direction, the solution came to 7.72 W/(m K) in the plane of a and b, and 1.94 along c.", "The heat capacity is 1.73 MJ/(m³ K). In displacements as large as classical thermal motion's, the cubic forces are 30% of the harmonic ones. The strongest bonds set that figure, which says little of a loosely held atom. Over all the modes, most of which carry little heat, the phonons' widths are on average 2.4% of their frequencies, and would be 1.2% without four-phonon scattering. Four-phonon collisions make 23% of the scattering of those that carry the heat.", "Half of the heat is carried by phonons below 95 cm⁻¹, and nine tenths below 178, in a spectrum that reaches 422. Half is carried by free paths of over 16 nm, in modes that hold 5.1% of the heat capacity. Half is carried by phonons that are faster than 2.5 km/s, and half by those that live longer than 5.7 ps. These medians follow whichever modes still carry the heat, so more scattering can raise them. Those figures are of the mean over directions. In the worst one, half of the heat is carried by modes that hold 0.04% of the heat capacity, and the carriers' velocities have a median component that way of 2.6 km/s, and their lifetimes a median of 85 ps. In the best, those are 3.6%, 2.1 km/s and 5.3 ps.", "By frequency, in steps of 25 cm⁻¹ from zero, the shares of the heat are 13, 14, 14, 14, 14, 15, 6, 3, 2 and 2%, with 4% above 250. By branch, counted from the lowest at each wavevector, the first 6 carry 7, 7, 3, 4, 5 and 4%, and the other 54 together 70%.", "These are the 8 modes with the largest shares of the heat on this mesh of 363 wavevectors, each with its number of equivalent wavevectors, its frequency, speed and lifetime, and their joint share: branch 5 at q = (0, 0, 1/3), ×2, 20 cm⁻¹, 5.7 km/s, 120 ps, 2.3%; branch 1 at q = (1/11, 0, 0), ×6, 22 cm⁻¹, 2.1 km/s, 75 ps, 2.0%; branch 2 at q = (1/11, 0, 0), ×6, 24 cm⁻¹, 2.5 km/s, 43 ps, 1.7%; branch 2 at q = (0, 1/11, 1/3), ×6, 22 cm⁻¹, 1.9 km/s, 70 ps, 1.4%; branch 2 at q = (1/11, 0, 1/3), ×6, 23 cm⁻¹, 1.8 km/s, 66 ps, 1.2%; branch 8 at q = (1/11, 0, 0), ×6, 50 cm⁻¹, 3.5 km/s, 13 ps, 1.0%; branch 10 at q = (0, 0, 1/3), ×2, 42 cm⁻¹, 5.5 km/s, 32 ps, 1.0%; branch 1 at q = (0, 1/11, 1/3), ×6, 22 cm⁻¹, 2.3 km/s, 31 ps, 0.9%. The modes nearest Γ also stand for the longer waves that the mesh misses, so their shares, and those of the lowest frequencies, depend on the mesh. The four-phonon rates are sampled at random, so the lifetime and share of a mode that is scattered mostly that way can be far off.", "It would be 35% higher without four-phonon scattering, 2% higher with one isotope of each element, and 5% lower by relaxation times, which treat every collision as resisting the flow. Tunnelling between modes gives 5% of it, or 0.27 W/(m K), which is left out of the shares of the heat above. Our own correction for the longest sound waves, which phono3py's mesh samples poorly, gives 3% of the conductivity. In grains of 100 nm, whose walls scatter every phonon, it is 4.52 W/(m K), or 78% as much. Of the heat in those grains, tunnelling aside, half is carried below 108 cm⁻¹ and nine tenths below 199, and the lowest three branches carry 12%. With the bulk crystal's tunnelling, the conductivity within such a grain is 6.29 W/(m K) along a, 6.29 along b and 0.97 along c. Tunnelling isn't calculated again for the mean values without four-phonon scattering, with one isotope of each element and in grains, but is held at 0.27 W/(m K).", "By the fitted force constants, the lowest optical mode at Γ is 25 cm⁻¹, moving the atoms mostly perpendicular to c, with 44% of its kinetic energy on Cd (26% on Cd1 and 18% on Cd2), 37% on S and 19% on Mg; and the lowest mode of the waves that double the cell, at A, is 13 cm⁻¹, moving the atoms mostly perpendicular to c, with 50% of its kinetic energy on Cd (26% on Cd2 and 24% on Cd1), 34% on S and 15% on Mg. Under 40 cm⁻¹ the fit can be off by tens of cm⁻¹, and can hide a weak instability.", "In its harmonic spectrum, by frozen waves, a mode at Γ or on the zone's boundary is too soft, beside the calculation's noise, to be sure of its frequency or that it's real."]}, "run_times": {"this_property": ["Drawing of randomly displaced supercells: 2 s on 4 vCPUs (AMD EPYC).", "r²SCAN single point, 74 runs: from 13 s (60 atoms, 9 k-points) to 60 s (100 atoms, 12 k-points) on 16 vCPUs (AMD EPYC), summing to 29 min.", "r²SCAN DFPT permittivity and Born charges with their ground state (20 atoms, 49 k-points, further k-points of its own for the field's response): 62 s on 16 vCPUs (AMD EPYC).", "phono3py and FourPhonon, phonon Boltzmann transport with three-phonon scattering and randomly sampled four-phonon processes, after a fit of force constants to given forces (20 atoms, 363 three-phonon q-points): 6.4 min on 16 vCPUs (AMD EPYC).", "Together these used 9.7 vCPU-hours."]}}